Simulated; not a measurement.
{"capacitor": "A film of wurtzite Al₀.₇₅Y₀.₂₅N (0001), 8 cation planes thick, at the polar bulk's lattice, between Si-ended NiSi₂(111) electrodes", "model": "It's a periodic stack at 0 K, which starts as one domain with abrupt, coherent interfaces, though the search may move their outermost anions. One slab of the electrode joins the film's top to the next image's bottom, which shorts the capacitor. The cell's area is 37.3 Å², each plane has 4 of the film's cations, and the electrodes are strained onto it. The alloy is one ordered arrangement, with the same composition in every layer, and its rarer cations in zigzag chains of neighbours across the film, so its gap can differ from a random alloy's. Unless a change is named, the film starts stoichiometric, in whole bilayers. Polarisation is counted from the flat, layered form's, so it points to the metal-polar face.", "method": "Plane-wave PAW DFT in VASP 6.6.1 at 520 eV, with 4 irreducible k-points, Gaussian smearing of 0.15 eV and no spin. For each face the learned potential PET-MAD proposed structures, from a basin-hopping search of the registry and the outermost atoms' places, at one orientation of the electrode. Where it found several low ones, they were ranked by three DFT steps each, in a film of 6 cation planes whose middle was held as in the bulk. The whole stack's atoms and its third cell vector were then relaxed in r²SCAN+rVV10, with PET-MAD proposing the steps. Every other method is a single point on that structure. A barrier is the distance from the Fermi level to the film's band edge, extrapolated to its outermost cations along the straight line of the electrostatic potential at its middle's atoms, whose slope is the field. In a polar (001) fluorite that line is fitted with a tail from each face, which falls to 31% a plane, so its field is the one that the middle would have without the faces' distortions. r²SCAN+rVV10's edges are those of a crystal that repeats the film's middle, on a Γ-centred mesh and without spin–orbit coupling. Each other method's edges are those, moved by its difference from r²SCAN+rVV10 in the bulk. r²SCAN+rVV10, PBEsol, LDA and RPBE, whose gaps are too small, are each self-consistent in the whole stack. The values with HSE06's edges keep r²SCAN+rVV10's potential and Fermi level in the stack. The polarisation is the Berry phase of the crystal that repeats the middle, and the displacement field adds the electrons' response to the film's field, by PBEsol's optical permittivity. A layer's offset is null where it lacks a fifth or more of the bulk's anions. A contact is a pair within 1.2 times the sum of its covalent radii, and isn't a bond where anions lie between two metals.", "known_errors": "These ideal interfaces miss our marks against measured ones, which are rough, oxidised and full of defects. Our 52 barriers with HSE06's edges are a mean of 0.6 eV (28%) off, counting three that we couldn't calculate as wholly wrong, and their changes between electrodes 0.47 eV (94%), with 71% of signs right. In GaN the Fermi level always came out too near the valence band, by up to 1.2 eV. In our own tests, HSE06 in the whole stack differed from its edges alone by a mean of 0.15 eV, and by up to 0.7 (25%). An electrode twice as thick moved two stacks' barriers by up to 0.07 eV (3%), and Quantum ESPRESSO matched VASP's PBEsol barriers to a mean of 0.01 eV (under 1%). The barriers' changes on switching also miss our mark. Eight are a mean of 0.7 eV (130%) from measured ones, which is worse than guessing no change. SrRuO₃'s screening length on BaTiO₃ is 2.1 and 3.4 times two measured ones. An electrode twice as thick moved two stacks' changes by 0.05 eV (14 and 10%). Faces of nearly the same energy can have very different barriers, and the search can miss a lower one. Between HfO₂, Hf₀.₅Zr₀.₅O₂ and ZrO₂ on one electrode, beyond the usual shift between those films, 30% of the barriers differed by over 0.25 eV (14% of their mean), and the worst by 2.5 eV, which can reverse the change on switching. So such a difference may come from the face that was found, and not from the film or electrode.", "numerical_checks": "The relaxation took 4 DFT points, and left a largest force of 0.027 eV/Å. A single point with spin ended with no moment over 0.05 µB. A finer k-mesh moves PBEsol's barriers by up to 0.019 eV (0.7% of its gap), and the voltage across the film from -0.318 to -0.299 V (by 6%).", "the_film's_bulk": {"lattice": "stress-free", "atoms_in_its_cell": 16, "that_cell's_r²SCAN+rVV10_edges_A": [6.498, 6.688, 5.12], "angles_deg": [90.0, 90.0, 121.0], "gaps_eV": {"r²SCAN+rVV10": 3.31, "PBEsol": 2.75, "LDA": 2.81, "RPBE": 2.88, "TASK": 4.33, "HSE06": 4.06}, "the_polar_phase's_r²SCAN+rVV10_polarisation_across_the_film_uC_per_cm2": 114.9, "its_PBEsol_optical_permittivity": 5.39}, "the_electrodes": {"crystal": "fluorite-type NiSi₂", "face": "Si-ended NiSi₂(111)", "r²SCAN+rVV10_bulk_a_b_c_A": [5.373, 5.373, 5.373], "principal_strains_to_fit_the_film_percent": [1.6, -2.2], "atomic_planes": 9, "atoms_in_its_first_plane": {"Si": 3}}, "on_switching": {"about": "The downward state is the upward one inverted. Each polarity has its own lowest interfaces, so these include any change in their bonding or registry, which a real electrode may not follow. The effective screening length is ε₀ times the barrier's change over the displacement field's, and is negative where that bonding outweighs the imperfect screening.", "either_electrode": {"electron_barrier_with_the_polarisation_pointing_away_less_towards_it_eV": {"r²SCAN+rVV10": 0.36, "PBEsol": 0.32, "LDA": 0.32, "RPBE": 0.32, "the_methods_agree_in_sign": "yes", "PBEsol_on_a_finer_k-mesh": 0.3}, "r²SCAN+rVV10_effective_screening_length_A": 0.014}}, "polarised_upwards": {"outcome": "It stays polar, with 98% of the bulk's polarisation across its middle.", "between_the_outermost_cation_planes_A": 17.93, "barriers_at_the_bottom_and_top_eV": {"HSE06's edges on r²SCAN+rVV10's line-up": {"for_electrons": [1.65, 1.29], "for_holes": [2.37, 2.73]}, "r²SCAN+rVV10": {"for_electrons": [1.56, 1.2], "for_holes": [1.71, 2.07]}, "PBEsol": {"for_electrons": [1.17, 0.85], "for_holes": [1.54, 1.86]}, "LDA": {"for_electrons": [1.21, 0.89], "for_holes": [1.55, 1.88]}, "RPBE": {"for_electrons": [1.27, 0.95], "for_holes": [1.56, 1.89]}, "PBEsol_on_a_finer_k-mesh": {"for_electrons": [1.15, 0.85], "for_holes": [1.56, 1.86]}}, "upward_field_in_the_film_MV_per_cm": {"r²SCAN+rVV10": -2.0, "PBEsol": -1.8, "LDA": -1.8, "RPBE": -1.8}, "r²SCAN+rVV10_in_the_middle": {"upward_polarisation_of_its_structure_at_no_field_uC_per_cm2": 112.5, "upward_displacement_field_uC_per_cm2": 111.6, "strain_across_the_film_percent": -0.4}, "r²SCAN+rVV10_cation_planes_from_the_bottom": {"height_A": [0.0, 2.55, 5.1, 7.66, 10.21, 12.76, 15.36, 17.93], "cations'_offset_above_their_layer's_anions_A": [0.52, 0.57, 0.56, 0.56, 0.55, 0.57, 0.58, 0.55], "that_offset_in_the_bulk_A": [0.57, 0.57, 0.57, 0.57, 0.57, 0.57, 0.57, 0.57], "states_at_the_Fermi_level_per_eV_and_cation": [0.0082, 0.0035, 0.00028, 9e-05, 4.3e-05, 0.00027, 0.003, 0.025], "cations'_mean_Bader_charge_e": [2.28, 2.28, 2.28, 2.28, 2.28, 2.28, 2.28, 2.17]}, "r²SCAN+rVV10_interfaces": {"bottom": {"outermost_cations_to_the_electrode's_first_plane_A": 2.44, "that_plane's_buckling_A": 0.09, "outermost_non-metals'_heights_beyond_those_cations_A": {"N": [-0.1, 0.66, 0.72, 0.82]}, "contacts_from_the_film_to_the_electrode": [{"pair": "N–Si", "per_nm2": 8.1, "shortest_and_mean_A": [1.77, 1.82]}, {"pair": "Y–Si", "per_nm2": 2.7, "shortest_and_mean_A": [2.9, 2.9]}], "Bader_charge_of_the_electrode's_nearer_half_e_per_nm2": 4.72, "outermost_non-metals'_mean_Bader_charges_e": {"N": -2.24}, "search": "PET-MAD relaxed 192 structures, and DFT tried 4. In J/m² over the chosen one they had 0.00, 0.17, 0.07, 0.19 in r²SCAN+rVV10, roughly, and 0.00, 0.09, 0.13, 0.15 on PET-MAD."}, "top": {"outermost_cations_to_the_electrode's_first_plane_A": 2.11, "that_plane's_buckling_A": 0.12, "outermost_non-metals'_heights_beyond_those_cations_A": {"N": [-0.83, -0.82, -0.72, 0.17]}, "contacts_from_the_film_to_the_electrode": [{"pair": "N–Si", "per_nm2": 2.7, "shortest_and_mean_A": [1.88, 1.88]}, {"pair": "Al–Si", "per_nm2": 10.7, "shortest_and_mean_A": [2.41, 2.59]}, {"pair": "Al–Ni", "per_nm2": 5.4, "shortest_and_mean_A": [2.73, 2.8]}, {"pair": "Y–Si", "per_nm2": 5.4, "shortest_and_mean_A": [2.84, 2.9]}, {"pair": "Y–Ni", "per_nm2": 2.7, "shortest_and_mean_A": [3.19, 3.19]}], "Bader_charge_of_the_electrode's_nearer_half_e_per_nm2": -3.76, "outermost_non-metals'_mean_Bader_charges_e": {"N": -2.31}, "search": "PET-MAD relaxed 192 structures, and DFT tried 3. In J/m² over the chosen one they had 0.00, 0.02, 0.07 in r²SCAN+rVV10, roughly, and 0.00, 0.03, 0.05 on PET-MAD."}}, "r²SCAN+rVV10_structure": {"formula": "Y8N32Al24Si18Ni9", "cell_A": [[6.498, 0.0, 0.0], [-3.441, 5.734, 0.0], [2.05, 0.779, 30.237]], "only_these_atoms_are_printed": "those from 0.7 Å inside the outermost cations' planes to 3.7 Å outside", "atoms_x_y_z_A": "Ni 4.63 2.89 -3.51; Ni 1.32 4.80 -3.45; Ni 1.40 0.95 -3.15; Si 3.80 1.02 -2.50; Si 0.14 3.11 -2.42; Si 3.40 4.45 -2.41; N 4.34 1.07 -0.82; N 3.14 3.76 -0.72; N -0.12 3.60 -0.66; Al 4.66 2.83 -0.09; Al -0.35 5.65 0.00; Al 1.57 2.81 0.01; Y 6.18 0.05 0.08; N 1.60 0.97 0.10; Al 0.09 3.91 17.65; Y 1.92 1.04 17.84; N 3.02 5.69 18.10; Al 4.90 1.19 18.10; Al 3.21 3.69 18.13; Si -3.25 5.66 19.97; Si 0.12 3.73 20.06; Si 3.48 1.81 20.09; Ni 2.36 3.72 20.73; Ni -1.07 5.64 20.79; Ni -0.88 1.77 20.81; Si 1.30 1.81 21.48; Si 1.14 5.57 21.49; Si -1.98 3.67 21.52"}}, "run_times": ["r²SCAN+rVV10 relaxation of the film's bulk crystal in VASP (16 atoms): 2,706 s on 32 vCPUs (AMD EPYC).", "r²SCAN+rVV10, PBEsol, LDA, RPBE, TASK band edges of the film's bulk crystal in VASP (16 atoms): 97 s on 32 vCPUs (AMD EPYC).", "HSE06 band edges of the film's bulk crystal in VASP (16 atoms): 1,604 s on 32 vCPUs (AMD EPYC).", "r²SCAN+rVV10 Berry phases and PBEsol optical permittivity of the film's bulk crystal in VASP (16 atoms): 732 s on 32 vCPUs (AMD EPYC).", "r²SCAN+rVV10 relaxation of an electrode's bulk crystal in VASP (12 atoms): 1,356 s on 16 vCPUs (AMD EPYC).", "search for an interface's structure with the learned potential PET-MAD, 2 runs (59 atoms): 211 to 343 s each on 32 vCPUs (Intel Xeon).", "first relaxation of a capacitor with the learned potential PET-MAD, 7 runs (75 to 91 atoms): 13 to 24 s each on 8 vCPUs (AMD EPYC, Intel Xeon).", "r²SCAN+rVV10 relaxation of a capacitor in VASP, with steps from PET-MAD, 7 runs (75 to 91 atoms): 554 to 1,259 s each on 32 vCPUs (AMD EPYC, Intel Xeon).", "r²SCAN+rVV10 single point of a capacitor in VASP, with Bader charges by critic2 (91 atoms): 421 s on 32 vCPUs (Intel Xeon).", "PBEsol, LDA, RPBE single points of a capacitor in VASP (91 atoms): 472 s on 32 vCPUs (AMD EPYC).", "PBEsol single point of a capacitor in VASP (91 atoms): 322 s on 32 vCPUs (AMD EPYC).", "r²SCAN+rVV10 single point of a capacitor with spin in VASP (91 atoms): 893 s on 32 vCPUs (Intel Xeon).", "single points of a capacitor in VASP, with no result: 613 s on 32 vCPUs (AMD EPYC).", "r²SCAN+rVV10 band edges and Berry phase of a crystal that repeats the film's middle in VASP (16 atoms): 104 s on 32 vCPUs (AMD EPYC)."]}